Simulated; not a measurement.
{"formula": "TiNbO4", "space_group": "Cm", "property": "electronic permittivity and Born charges", "method": {"name": "HSE06 perturbation theory, with the ions held, on the structure from r²SCAN+U (U = 1.4 eV on Ti), in its magnetic order and averaged over that order's domains", "program": "dft", "known_error": "In our tests of HSE06 on 15 magnetic insulators, beside four in which it gave no value or didn't finish, the electronic permittivity was typically 6% from the measured one, and no crystal's mean error was much over 10%, except in two compounds of Eu, whose values were 20 and 51% too high."}, "notes": ["The indices and the reflectance, at normal incidence, hold well below the gap and above the vibrations, and the polarisability is by Clausius and Mossotti's relation. A single permittivity is a mean over directions, and the single index and the reflectance follow from the mean electronic permittivity. The principal indices are listed lowest first, and the birefringence is their spread.", "Tensors have x along a and y in the plane of a and b, and a Born tensor is that of the atom at its site's listed position, with a row for each direction of the field. An element's sites are numbered in the structure's order.", "The structure's stability wasn't tested in HSE06.", "The remaining notes are on the crystal's structure and ground state.", "r²SCAN+U can choose the wrong magnetic order, or give one to a crystal that really has none.", "A U can give moments to a compound with one d electron that really has none, as it does the metal SrVO₃, and VO₂, whose ions really pair."], "caution": "Some of these results are doubtful; see the notes after them.", "values": {"electronic_permittivity": 7.34, "refractive_index": 2.71, "principal_refractive_indices": [2.392, 2.659, 3.039], "birefringence": 0.647, "reflectance_below_the_gap": 0.212, "electronic_polarisability_Å3_per_formula_unit": 10.9, "electronic_permittivity_tensor": [[7.46, 0, 1.76], [0, 7.07, 0], [1.76, 0, 7.49]], "born_charges_e": [{"site": "Ti1", "mean": 7.22, "tensor": [[8.35, 0, 1.77], [0, 5.32, 0], [2.09, 0, 8.0]]}, {"site": "Ti2", "mean": 6.04, "tensor": [[5.3, 0, 0.7], [0, 7.71, 0], [0.44, 0, 5.1]]}, {"site": "Ti3", "mean": 3.58, "tensor": [[2.42, 0, -0.67], [0, 5.8, 0], [-0.26, 0, 2.51]]}, {"site": "Nb1", "mean": 5.55, "tensor": [[6.46, 0, -1.24], [0, 4.09, 0], [-0.96, 0, 6.12]]}, {"site": "Nb2", "mean": 3.58, "tensor": [[4.4, 0, -2.56], [0, 2.22, 0], [-3.08, 0, 4.12]]}, {"site": "Nb3", "mean": 7.98, "tensor": [[7.76, 0, 0.68], [0, 8.14, 0], [0.99, 0, 8.05]]}, {"site": "O1", "mean": -2.55, "tensor": [[-3.59, 0, 2.12], [0, -1.42, 0], [0.62, 0, -2.65]]}, {"site": "O2", "mean": -2.72, "tensor": [[-4.11, 0, 1.31], [0, -1.54, 0], [1.36, 0, -2.5]]}, {"site": "O3", "mean": -3.06, "tensor": [[-3.46, 0, 0.25], [0, -1.33, 0], [2.01, 0, -4.38]]}, {"site": "O4", "mean": -3.0, "tensor": [[-3.33, 0, 1.09], [0, -1.25, 0], [0.29, 0, -4.41]]}, {"site": "O5", "mean": -3.1, "tensor": [[-4.08, 0, 1.63], [0, -1.15, 0], [0.94, 0, -4.07]]}, {"site": "O6", "mean": -3.07, "tensor": [[-4.51, 0, -0.36], [0, -1.27, 0], [0.03, 0, -3.42]]}, {"site": "O7", "mean": -1.73, "tensor": [[-0.61, -0.42, 0.38], [-0.47, -4.07, -0.52], [0.52, -0.13, -0.52]]}, {"site": "O8", "mean": -3.6, "tensor": [[-2.78, 0.64, -1.38], [-0.15, -4.93, 0], [-1.63, 0.52, -3.09]]}, {"site": "O9", "mean": -2.9, "tensor": [[-2.41, 0.64, -1.36], [-0.09, -3.67, 0.04], [-1.12, 1.03, -2.62]]}]}, "structure": {"cell": {"a": 9.013, "b": 6.693, "c": 7.34, "beta": 114.04}, "sites": [["Ti", "2a", 0, 0, 0], ["Ti", "2a", 0.0253, 0, 0.5323], ["Ti", "2a", 0.3361, 0, 0.8514], ["Nb", "2a", 0.3507, 0, 0.3555], ["Nb", "2a", 0.6659, 0, 0.6626], ["Nb", "2a", 0.68, 0, 0.1699], ["O", "2a", 0.1009, 0, 0.8149], ["O", "2a", 0.2364, 0, 0.544], ["O", "2a", 0.4452, 0, 0.1577], ["O", "2a", 0.5768, 0, 0.8822], ["O", "2a", 0.7672, 0, 0.4767], ["O", "2a", 0.9038, 0, 0.2194], ["O", "4b", -0.0061, 0.2832, 0.5157], ["O", "4b", 0.1651, 0.1996, 0.1744], ["O", "4b", 0.3421, 0.3012, 0.8527]], "relaxed_in": "r²SCAN+U (U = 1.4 eV on Ti)", "starting_structure": "a calculated one from the Alexandria database"}, "ground_state": {"method": "r²SCAN+U", "program": "dft", "energy_above_hull_meV_per_atom": 24, "magnetic_order": "antiferromagnetic"}, "notes_on_the_results": {"notes": ["Where the gap without exact exchange is narrow or closed, as it is here, HSE06's electronic permittivity can be far off.", "The remaining notes are on the crystal's structure and ground state.", "The crystal lies 24 meV per atom above another structure of this formula, one from Alexandria in space group C2/m."]}, "run_times": {"this_property": ["HSE06 single point (36 atoms, 24 k-points, spin-polarised): 71 min on 16 vCPUs (Intel Xeon).", "HSE06 DFPT permittivity and Born charges with their ground state (36 atoms, 24 k-points, spin-polarised): 3.5 h on 32 vCPUs (Intel Xeon).", "Together these used 132 vCPU-hours."]}}